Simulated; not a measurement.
{"formula": "Rb2KCdCl5", "space_group": "Immm", "property": "band gap", "method": {"name": "HSE06, without phonons or spin–orbit coupling, but for the values that name the coupling", "program": "dft"}, "notes": ["Coordinates of k are in the reciprocal axes of the conventional cell."], "values": {"band_gap_eV": 4.95, "gap_type": "indirect", "valence_top_at": "zone-boundary point k = (0, 0, 1)", "conduction_bottom_at": "Γ", "least_direct_gap_eV": 5.0, "least_direct_gap_at": "Γ", "band_gap_with_spin_orbit_eV": 4.94}, "structure": {"cell": {"a": 5.044, "b": 7.334, "c": 15.412}, "sites": [["Rb", "4i", 0, 0, 0.294], ["K", "2b", 0, 0.5, 0.5], ["Cd", "2d", 0.5, 0, 0.5], ["Cl", "2c", 0.5, 0.5, 0], ["Cl", "8l", 0, 0.2474, 0.1219]], "relaxed_in": "r²SCAN+rVV10", "starting_structure": "a calculated one from the Alexandria database"}, "ground_state": {"method": "r²SCAN+rVV10", "program": "dft", "energy_above_hull_meV_per_atom": 68, "band_gap_eV": 4.17, "magnetic_order": "none"}, "notes_on_the_results": {"notes": ["The gap with spin–orbit coupling is HSE06's, less the 0.01 eV that the coupling takes from the gap in r²SCAN on this structure."], "on_the_method": {"known_error": "In our tests on ten ionic halides to which it gave 4 to 6 eV, HSE06 was 1.1 to 2.6 eV narrower than the measured band gap."}}, "run_times": {"this_property": ["HSE06 single point with band energies (9 atoms, 32 k-points, bands at 2 k-points): 13 s on 16 vCPUs (Intel Xeon).", "r²SCAN single point, 2 runs (9 atoms): 10 s (45 k-points) and 15 s (135 k-points) on 4 vCPUs (Intel Xeon).", "r²SCAN single point with band energies, 2 runs (9 atoms, 45 k-points): 10 s (bands at 8 k-points) and 20 s (bands at 43 k-points) on 4 vCPUs (Intel Xeon).", "r²SCAN+SOC single point with band energies (9 atoms, 45 k-points, with a search for the band edges over many further k-points): 11 s on 16 vCPUs (Intel Xeon).", "Together these used 10 vCPU-minutes.", "Of these, the runs added for a study of the band edges with spin–orbit coupling (methods run: r²SCAN, r²SCAN+SOC) used 6.6 vCPU-minutes.", "A calculation may also rest on runs that weren't added for it."]}}